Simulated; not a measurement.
{"material": "amorphous Mg₀.₆Zr₀.₄O₁.₄ on monolayer MoS₂", "family": "amorphous insulators on monolayer channels", "design": {"channel": "MoS2", "host": "Mg", "guest": "Zr", "share": 0.4, "nitrogen": 0}, "what": "one periodic stack of amorphous Mg₀.₆Zr₀.₄O₁.₄ and monolayer MoS₂, with two interfaces", "formula": "Mg31Mo12Zr21H8O77S24", "method": "A stack is periodic, with one perfect trigonal prismatic sheet of 12 formula units between the two faces of a film of the insulator. The film was melted and quenched alone by the learned potential PET-MAD, with every mass set to 25 u, and four hydrogens on each face, which extra anions balance (two H₂O in an oxide). Restraints kept it within 21 Å, the anions apart, and each hydrogen on an anion near its face. That potential, with D3's dispersion, laid the sheet on the film and set the stack's height. Then r²SCAN+rVV10 relaxed its atoms for up to about eight steps at Γ, and r²SCAN at one other k-point lined up the sheet and the film's middle by the potentials at their atoms. The insulator's edges are medians over 6 cells of the glass alone, which PET-MAD quenched and r²SCAN relaxed. They are from PBE0 with 1/ε∞ of exact exchange, in one snapshot of PET-MAD's zero-point and 300 K vibrations. The sheet is cut from the 2H crystal, as r²SCAN+rVV10 relaxes that. Its edges are the free sheet's in HSE06, each moved as spin–orbit coupling moves r²SCAN's. The code is our DFT code, but for the crystal, the spin–orbit shifts and the glass's ε∞, which are VASP's.", "check_against_measurements": {"summary": "This method failed its check, against 20 barriers for holes by photoemission on MoS₂ and WS₂ of one or more layers. A change of insulator was 1.31 eV off (root mean square), where 0.5 was allowed and predicting no change gives 1.28. The values were 1.0 eV off, and the worst, one each of TiO₂ and ZnO, 2.5 eV. Three changes of channel on silica were 0.95 eV off, against 0.57. Six conduction edges by internal photoemission were from 0.4 eV too low to 1.4 eV too high. These figures are from before hydrogen was tethered to the anions in the melt. The channel's gap, which the barrier for electrons subtracts, is unchecked, as are the density, the permittivity and the bonds.", "properties": {}}, "caveats": ["The barriers rest on the dipoles of the film's faces, which the potential and the assumed amount of hydrogen set, and the standard errors leave that out. The potential feels no long-range field, and nothing keeps a film unpolarised. So a stack's barriers are for the film's middle, between faces whose own can differ by 2 eV. An insulator that is grown on a sheet may meet it quite differently, and its screening of the sheet's gap isn't included.", "A stack has a gap if r²SCAN gives it over 0.3 eV at its one k-point. The others are averaged in, and the mean is unsound if they are the majority.", "By our own rule, a cell is partly crystallised if its cations' strongest Bragg peak is over half a perfect crystal's. Glassy ones have 0.15 to 0.4 of it, and some lie between.", "The hybrid's gaps of these glasses can miss those of real films by about 2 eV either way. Silica's is 9.9 eV against a measured 8.9 (Afanas'ev and Stesmans, 2000).", "The quick quench leaves defects in some films, such as molecules of water, or silicon with under four anions."], "this_stack": {"electron_barrier_ev": 2.567, "hole_barrier_ev": 1.361, "r2scan_gap_at_one_k_point_ev": 2.041}, "mean_of_all_stacks": {"electron_barrier_ev": 2.899, "hole_barrier_ev": 1.03, "percent_with_a_gap": 100.0}, "partly_crystallised": false, "strongest_bragg_peak_of_the_cations": 0.225, "closest_pair_across_without_hydrogen": {"atoms": "S–O", "angstrom": 2.8}, "hydrogens_on_no_anion": 0, "quench_ps": 14.7, "structure_from_learned_potential": {"lattice_angstrom": [[11.0, 0.0, 0.0], [-5.5, 9.526, 0.0], [0.0, 0.0, 24.657]], "sites_fractional": [["Mo", 0.1743, 0.6781, 0.0578], ["S", 0.8387, 0.3439, 0.995], ["S", 0.8379, 0.3446, 0.1214], ["Mo", 0.3397, 0.0117, 0.0572], ["S", 0.0083, 0.6782, 0.9956], ["S", 0.0056, 0.6776, 0.1204], ["Mo", 0.1723, 0.1786, 0.0573], ["S", 0.8395, 0.8453, 0.9947], ["S", 0.8389, 0.8443, 0.1207], ["Mo", 0.3399, 0.5111, 0.0571], ["S", 0.0043, 0.1794, 0.9956], ["S", 0.0057, 0.1781, 0.121], ["Mo", 0.5056, 0.8446, 0.0574], ["S", 0.1718, 0.5103, 0.9947], ["S", 0.1736, 0.5103, 0.1202], ["Mo", 0.505, 0.3437, 0.0572], ["S", 0.1723, 0.0113, 0.9944], ["S", 0.1732, 0.0125, 0.12], ["Mo", 0.6717, 0.6779, 0.0575], ["S", 0.3389, 0.3442, 0.994], ["S", 0.3396, 0.3451, 0.1202], ["Mo", 0.8384, 0.0114, 0.058], ["S", 0.5061, 0.6785, 0.9943], ["S", 0.5051, 0.6779, 0.1203], ["Mo", 0.6718, 0.1778, 0.0579], ["S", 0.3397, 0.845, 0.9943], ["S", 0.3406, 0.8467, 0.1203], ["Mo", 0.8385, 0.5102, 0.0578], ["S", 0.5061, 0.1776, 0.9943], ["S", 0.505, 0.1783, 0.1204], ["Mo", 0.0061, 0.8449, 0.0576], ["S", 0.6719, 0.5108, 0.9947], ["S", 0.6713, 0.5108, 0.1205], ["Mo", 0.0046, 0.3443, 0.0583], ["S", 0.6724, 0.0118, 0.9947], ["S", 0.6714, 0.0111, 0.121], ["Zr", 0.7739, 0.3023, 0.7832], ["Zr", 0.2322, 0.8954, 0.679], ["O", 0.2504, 0.0419, 0.6258], ["Mg", 0.3421, 0.4475, 0.6811], ["Zr", 0.3803, 0.1915, 0.7734], ["O", 0.1707, 0.8547, 0.4736], ["Zr", 0.005, 0.2998, 0.3538], ["Zr", 0.4275, 0.9103, 0.7989], ["O", 0.8788, 0.6619, 0.8859], ["Mg", 0.2739, 0.8289, 0.3939], ["O", 0.4654, 0.7878, 0.5397], ["Mg", 0.4744, 0.8038, 0.6197], ["Zr", 0.1717, 0.5738, 0.7685], ["Mg", 0.9853, 0.7716, 0.4349], ["O", 0.0986, 0.3686, 0.7495], ["Mg", 0.3701, 0.3614, 0.5649], ["O", 0.6777, 0.4004, 0.4879], ["O", 0.9303, 0.7583, 0.7842], ["O", 0.3558, 0.5871, 0.7455], ["O", 0.5149, 0.548, 0.5415], ["O", 0.6226, 0.0453, 0.2912], ["O", 0.1289, 0.8786, 0.3681], ["O", 0.1838, 0.2475, 0.5351], ["Mg", 0.7403, 0.1213, 0.5801], ["Mg", 0.6682, 0.136, 0.3614], ["O", 0.0387, 0.098, 0.8886], ["O", 0.3249, 0.7291, 0.3371], ["O", 0.6061, 0.3233, 0.791], ["O", 0.4117, 0.9139, 0.7195], ["O", 0.5946, 0.4532, 0.3938], ["O", 0.4244, 0.4981, 0.3294], ["Mg", 0.3871, 0.4612, 0.8074], ["O", 0.138, 0.4895, 0.3788], ["O", 0.2113, 0.0119, 0.7422], ["O", 0.0519, 0.9594, 0.5498], ["Zr", 0.2476, 0.7678, 0.5365], ["O", 0.3719, 0.0522, 0.8385], ["O", 0.5026, 0.9715, 0.395], ["Mg", 0.585, 0.5129, 0.4717], ["Mg", 0.3862, 0.6041, 0.5042], ["O", 0.0125, 0.627, 0.3191], ["O", 0.6286, 0.2088, 0.6053], ["O", 0.7648, 0.5782, 0.2834], ["O", 0.59, 0.6029, 0.81], ["Mg", 0.122, 0.1134, 0.607], ["Mg", 0.9981, 0.9417, 0.7358], ["O", 0.411, 0.2184, 0.5438], ["Mg", 0.7762, 0.7273, 0.8424], ["Zr", 0.2463, 0.0544, 0.5045], ["Mg", 0.8501, 0.1512, 0.4685], ["O", 0.7856, 0.8038, 0.594], ["O", 0.4765, 0.3941, 0.6332], ["O", 0.704, 0.6076, 0.6994], ["O", 0.4874, 0.184, 0.7015], ["O", 0.5075, 0.6585, 0.6556], ["O", 0.2753, 0.2594, 0.823], ["Zr", 0.8679, 0.5419, 0.5237], ["O", 0.9995, 0.3793, 0.2841], ["O", 0.9833, 0.0979, 0.7701], ["O", 0.2162, 0.4702, 0.8446], ["O", 0.9736, 0.9652, 0.4425], ["O", 0.0305, 0.3193, 0.4686], ["O", 0.9562, 0.5727, 0.4477], ["O", 0.5505, 0.8274, 0.7949], ["O", 0.8934, 0.3829, 0.5475], ["O", 0.8298, 0.1134, 0.3882], ["O", 0.7943, 0.333, 0.3597], ["O", 0.8826, 0.2269, 0.8315], ["Zr", 0.6317, 0.5936, 0.6138], ["Mg", 0.1241, 0.0545, 0.3807], ["O", 0.8153, 0.6986, 0.4954], ["Zr", 0.7614, 0.008, 0.7985], ["O", 0.1565, 0.2488, 0.3719], ["Mg", 0.767, 0.4437, 0.4128], ["O", 0.6745, 0.1187, 0.4983], ["Zr", 0.9767, 0.7791, 0.3091], ["Zr", 0.9879, 0.2214, 0.6948], ["Mg", 0.3777, 0.3489, 0.3834], ["O", 0.7932, 0.908, 0.8551], ["Mg", 0.5975, 0.0876, 0.6833], ["O", 0.7899, 0.5476, 0.6024], ["Mg", 0.8588, 0.452, 0.2947], ["O", 0.1959, 0.6779, 0.2286], ["O", 0.3754, 0.4771, 0.444], ["O", 0.9525, 0.5158, 0.792], ["O", 0.6182, 0.0855, 0.8065], ["Mg", 0.3462, 0.5888, 0.3807], ["Mg", 0.1887, 0.2881, 0.4559], ["Zr", 0.5802, 0.6912, 0.7423], ["O", 0.8248, 0.724, 0.3786], ["Zr", 0.9103, 0.6277, 0.7233], ["Zr", 0.8126, 0.9137, 0.3824], ["Mg", 0.5805, 0.2166, 0.5256], ["Zr", 0.0534, 0.3337, 0.5601], ["Zr", 0.5288, 0.9252, 0.4735], ["O", 0.8911, 0.0992, 0.5425], ["Zr", 0.0783, 0.2358, 0.8316], ["O", 0.6471, 0.9738, 0.6348], ["Mg", 0.5095, 0.8653, 0.3241], ["O", 0.7923, 0.4147, 0.705], ["O", 0.0492, 0.6932, 0.5617], ["Mg", 0.9641, 0.7873, 0.5995], ["Zr", 0.6326, 0.5943, 0.3339], ["Mg", 0.1569, 0.5853, 0.3021], ["O", 0.0075, 0.8074, 0.6755], ["O", 0.1745, 0.3263, 0.6343], ["O", 0.6265, 0.7822, 0.3445], ["O", 0.7878, 0.1677, 0.7249], ["O", 0.704, 0.8952, 0.4624], ["O", 0.9132, 0.2705, 0.6281], ["O", 0.1192, 0.6677, 0.7099], ["O", 0.3163, 0.7172, 0.453], ["Zr", 0.8568, 0.8996, 0.5162], ["Mg", 0.7813, 0.9191, 0.654], ["Mg", 0.5964, 0.3965, 0.7123], ["Mg", 0.1053, 0.522, 0.4534], ["O", 0.982, 0.0483, 0.6644], ["O", 0.2819, 0.1656, 0.4358], ["O", 0.4171, 0.3805, 0.7381], ["Mg", 0.447, 0.1971, 0.6244], ["O", 0.0792, 0.8415, 0.2375], ["O", 0.7603, 0.8762, 0.7319], ["Mg", 0.8067, 0.3761, 0.6267], ["O", 0.3047, 0.8185, 0.6157], ["O", 0.4007, 0.9873, 0.5146], ["O", 0.9586, 0.9709, 0.3265], ["O", 0.1936, 0.5404, 0.5355], ["O", 0.2272, 0.7408, 0.8219], ["Mg", 0.0264, 0.6926, 0.8374], ["H", 0.1578, 0.7426, 0.2256], ["H", 0.6674, 0.0691, 0.2566], ["H", 0.1841, 0.6324, 0.194], ["H", 0.0917, 0.9096, 0.2104], ["H", 0.2886, 0.0256, 0.8597], ["H", 0.2282, 0.515, 0.8793], ["H", 0.8488, 0.613, 0.9193], ["H", 0.9412, 0.017, 0.8861]]}, "structure_after_r2scan": {"lattice_angstrom": [[11.0, 0.0, 0.0], [-5.5, 9.526, 0.0], [0.0, 0.0, 24.657]], "sites_fractional": [["Mo", 0.216, 0.7296, 0.0516], ["S", 0.881, 0.3955, 0.9883], ["S", 0.8806, 0.3954, 0.1153], ["Mo", 0.3812, 0.0619, 0.0516], ["S", 0.0501, 0.7294, 0.9888], ["S", 0.0484, 0.7288, 0.1146], ["Mo", 0.214, 0.2291, 0.0516], ["S", 0.8812, 0.8947, 0.9885], ["S", 0.8819, 0.896, 0.1152], ["Mo", 0.3826, 0.562, 0.0514], ["S", 0.0479, 0.231, 0.9889], ["S", 0.0475, 0.2286, 0.1153], ["Mo", 0.5484, 0.8956, 0.0513], ["S", 0.2149, 0.5618, 0.9883], ["S", 0.2158, 0.5617, 0.1141], ["Mo", 0.5468, 0.394, 0.0523], ["S", 0.2145, 0.0625, 0.9881], ["S", 0.2145, 0.0623, 0.1149], ["Mo", 0.7149, 0.7292, 0.0521], ["S", 0.3813, 0.3947, 0.9881], ["S", 0.3807, 0.395, 0.1152], ["Mo", 0.8818, 0.0624, 0.0514], ["S", 0.549, 0.7289, 0.988], ["S", 0.5481, 0.7291, 0.115], ["Mo", 0.7144, 0.2286, 0.0516], ["S", 0.3818, 0.8959, 0.9878], ["S", 0.3823, 0.8959, 0.1149], ["Mo", 0.8814, 0.5621, 0.0518], ["S", 0.5477, 0.2285, 0.9883], ["S", 0.5476, 0.2276, 0.1152], ["Mo", 0.0481, 0.8956, 0.0516], ["S", 0.712, 0.5603, 0.9897], ["S", 0.7146, 0.5619, 0.1155], ["Mo", 0.0472, 0.3953, 0.0521], ["S", 0.7153, 0.0626, 0.9878], ["S", 0.7148, 0.0618, 0.1148], ["Zr", 0.7674, 0.2959, 0.7845], ["Zr", 0.2249, 0.8895, 0.6774], ["O", 0.2523, 0.0403, 0.6216], ["Mg", 0.3326, 0.4401, 0.685], ["Zr", 0.3747, 0.1863, 0.7736], ["O", 0.1631, 0.8429, 0.4784], ["Zr", 0.987, 0.2812, 0.3549], ["Zr", 0.422, 0.9037, 0.7998], ["O", 0.8824, 0.6647, 0.8868], ["Mg", 0.2605, 0.8131, 0.3956], ["O", 0.4522, 0.7699, 0.5409], ["Mg", 0.4664, 0.7925, 0.6208], ["Zr", 0.1654, 0.5668, 0.7693], ["Mg", 0.977, 0.7579, 0.4402], ["O", 0.1, 0.363, 0.7485], ["Mg", 0.3422, 0.3459, 0.575], ["O", 0.6679, 0.381, 0.487], ["O", 0.9278, 0.7545, 0.7834], ["O", 0.3516, 0.5844, 0.7483], ["O", 0.4959, 0.5229, 0.5428], ["O", 0.6072, 0.0285, 0.2941], ["O", 0.1077, 0.8529, 0.3721], ["O", 0.1689, 0.2259, 0.5361], ["Mg", 0.7331, 0.1106, 0.5818], ["Mg", 0.6536, 0.12, 0.3648], ["O", 0.0316, 0.092, 0.8915], ["O", 0.309, 0.7144, 0.3378], ["O", 0.6012, 0.318, 0.7927], ["O", 0.4018, 0.9104, 0.7209], ["O", 0.5606, 0.413, 0.3939], ["O", 0.404, 0.4823, 0.3292], ["Mg", 0.3827, 0.4569, 0.8108], ["O", 0.1255, 0.4702, 0.3788], ["O", 0.2044, 0.0117, 0.7393], ["O", 0.0432, 0.9449, 0.5528], ["Zr", 0.2345, 0.7489, 0.5382], ["O", 0.3628, 0.0447, 0.8381], ["O", 0.4883, 0.9557, 0.3978], ["Mg", 0.5025, 0.4053, 0.4778], ["Mg", 0.3774, 0.5859, 0.5039], ["O", 0.9961, 0.6051, 0.3201], ["O", 0.6214, 0.198, 0.6067], ["O", 0.744, 0.5561, 0.2888], ["O", 0.5867, 0.5991, 0.8122], ["Mg", 0.1069, 0.0948, 0.6085], ["Mg", 0.9912, 0.9354, 0.7356], ["O", 0.4134, 0.2306, 0.5389], ["Mg", 0.7749, 0.7246, 0.8424], ["Zr", 0.2389, 0.0435, 0.5096], ["Mg", 0.837, 0.1323, 0.4695], ["O", 0.7714, 0.791, 0.5961], ["O", 0.4695, 0.3842, 0.6374], ["O", 0.6999, 0.6018, 0.7003], ["O", 0.484, 0.1801, 0.7029], ["O", 0.4989, 0.6474, 0.6571], ["O", 0.2695, 0.2532, 0.8249], ["Zr", 0.8537, 0.5215, 0.5231], ["O", 0.9817, 0.3586, 0.2846], ["O", 0.9774, 0.0912, 0.7718], ["O", 0.2072, 0.4623, 0.8461], ["O", 0.9588, 0.9512, 0.4446], ["O", 0.0154, 0.3007, 0.4684], ["O", 0.9459, 0.557, 0.4484], ["O", 0.5468, 0.8233, 0.7943], ["O", 0.8815, 0.3638, 0.5483], ["O", 0.8137, 0.092, 0.3891], ["O", 0.7831, 0.3169, 0.3629], ["O", 0.879, 0.2222, 0.8327], ["Zr", 0.6187, 0.5802, 0.6125], ["Mg", 0.105, 0.0302, 0.3829], ["O", 0.8395, 0.7018, 0.5056], ["Zr", 0.754, 0.001, 0.7994], ["O", 0.1338, 0.2218, 0.3711], ["Mg", 0.7521, 0.4352, 0.4123], ["O", 0.6649, 0.1015, 0.5006], ["Zr", 0.9515, 0.7519, 0.3137], ["Zr", 0.9809, 0.2128, 0.6965], ["Mg", 0.3467, 0.3251, 0.3792], ["O", 0.7885, 0.9036, 0.8569], ["Mg", 0.5897, 0.0789, 0.6841], ["O", 0.7768, 0.5331, 0.6024], ["Mg", 0.8419, 0.4308, 0.2969], ["O", 0.1798, 0.6688, 0.2295], ["O", 0.3486, 0.4474, 0.4444], ["O", 0.9481, 0.5101, 0.7929], ["O", 0.6127, 0.0795, 0.8089], ["Mg", 0.3333, 0.5762, 0.3822], ["Mg", 0.1673, 0.2611, 0.4566], ["Zr", 0.5756, 0.6817, 0.7432], ["O", 0.8031, 0.6954, 0.3852], ["Zr", 0.9048, 0.6225, 0.7225], ["Zr", 0.7933, 0.8904, 0.3868], ["Mg", 0.5703, 0.1978, 0.5272], ["Zr", 0.0421, 0.3187, 0.5603], ["Zr", 0.5161, 0.9097, 0.4764], ["O", 0.884, 0.0879, 0.5452], ["Zr", 0.0727, 0.2286, 0.8331], ["O", 0.6387, 0.9632, 0.6367], ["Mg", 0.4958, 0.8482, 0.3274], ["O", 0.7881, 0.4087, 0.706], ["O", 0.0395, 0.6642, 0.5648], ["Mg", 0.9464, 0.7601, 0.5959], ["Zr", 0.6091, 0.5682, 0.3396], ["Mg", 0.1428, 0.5678, 0.3027], ["O", 0.0016, 0.799, 0.6725], ["O", 0.1741, 0.3156, 0.6338], ["O", 0.6037, 0.7576, 0.3517], ["O", 0.7812, 0.1592, 0.7268], ["O", 0.6924, 0.8803, 0.4665], ["O", 0.9086, 0.2628, 0.6304], ["O", 0.1153, 0.6642, 0.7114], ["O", 0.306, 0.7009, 0.4533], ["Zr", 0.8478, 0.888, 0.5196], ["Mg", 0.7722, 0.9072, 0.6557], ["Mg", 0.5918, 0.3922, 0.7133], ["Mg", 0.0938, 0.5039, 0.4535], ["O", 0.972, 0.0393, 0.6663], ["O", 0.2661, 0.1459, 0.4381], ["O", 0.4144, 0.3786, 0.7413], ["Mg", 0.4464, 0.1953, 0.6254], ["O", 0.052, 0.8225, 0.2411], ["O", 0.7554, 0.8682, 0.7338], ["Mg", 0.8003, 0.3668, 0.6278], ["O", 0.2971, 0.8093, 0.6167], ["O", 0.3949, 0.9807, 0.5184], ["O", 0.9346, 0.9395, 0.3294], ["O", 0.184, 0.5227, 0.5355], ["O", 0.2237, 0.7336, 0.8232], ["Mg", 0.0248, 0.6901, 0.8361], ["H", 0.1407, 0.7332, 0.2291], ["H", 0.6642, 0.053, 0.2622], ["H", 0.164, 0.626, 0.1941], ["H", 0.0652, 0.9025, 0.2207], ["H", 0.2817, 0.0209, 0.8603], ["H", 0.2146, 0.5092, 0.88], ["H", 0.8414, 0.5899, 0.9127], ["H", 0.9339, 0.0106, 0.8862]]}, "definitions": "The barrier for holes is the channel's valence edge less the insulator's, and that for electrons is the insulator's conduction edge less the channel's. By our own rule, the glass's valence edge passes over one filled level for every 20 anions, which in oxides usually puts it 0.2 to 0.7 eV under the highest, and with nitrogen can put it further. Its conduction edge passes over up to as many empty levels that are spread over fewer than ten atoms.", "run_times": ["r²SCAN and HSE06 on the channel in our DFT code, 2 runs (3 to 12 atoms): 8 to 30 s each on 16 vCPUs (AMD EPYC, Intel Xeon).", "melt, quench and vibrations of the glass with PET-MAD, 6 runs (113 atoms): 1,947 to 2,046 s each on 4 vCPUs (AMD EPYC).", "r²SCAN relaxation of the glass in our DFT code, 6 runs (113 atoms): 136 to 338 s each on 16 vCPUs (AMD EPYC, Intel Xeon).", "levels of the glass in our DFT code, once with HSE06 and twice with dielectric-dependent PBE0, 6 runs (113 atoms): 216 to 600 s each on 16 vCPUs (AMD EPYC, Intel Xeon).", "melt and quench of the film with PET-MAD, 16 runs (137 atoms): 1,889 to 3,010 s each on 4 vCPUs (AMD EPYC).", "relaxation of the sheet on the film with PET-MAD and D3, 16 runs (173 atoms): 485 to 681 s each on 4 vCPUs (AMD EPYC).", "r²SCAN+rVV10 relaxation of the stack in our DFT code, 16 runs (173 atoms): 61 to 144 s each on 16 vCPUs (AMD EPYC, Intel Xeon)."]}